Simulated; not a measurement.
{"formula": "Zr2Co5AlB2", "space_group": "P4/mbm", "property": "relaxed structure and formation energy", "method": {"name": "r²SCAN", "program": "dft", "known_error": "On magnetic metals in our tests, it missed measured formation enthalpies by 0.08 eV per atom and volumes by 2% on average. Its competing phases and elements may have used any of our builds. Put on one zero, their energies agreed within 0.13 meV per atom in nine of ten, but about one magnetic run in fifty ended in another state."}, "notes": ["A learned potential took the relaxation's first steps, and DFT finished it. No distortion of lower symmetry was looked for, except any that an order of spins or orbitals brings, so the crystal may be unstable against one.", "The hull is built from a list of measured and predicted phases of these elements, in the same method. Most of those were relaxed by a learned potential and then loosely by DFT, which in a few left the potential's cell as it was.", "In our tests the cohesive energies of 22 transition metals missed by 0.4 eV per atom on average, and a compound carries its elements' errors in proportion.", "The states at the Fermi level are averaged over about 0.1 eV.", "A label such as Co1 counts that element's sites, in the structure's order.", "Our list of phases has no other structure of this formula, so none was compared.", "r²SCAN puts the magnetic metals Cr, Fe and Co too low in energy beside many of their compounds, so one that has been made can seem unstable, most of all where that element is among its competing phases. In our tests, the formation energies of CoSb, Co₂P, Zr₂Co, HfCo₂, FeGe, FeSi and Cr₃Si lay about 0.1 to 0.2 eV per atom above measured ones, but those of Pt's alloys with Cr or Fe (CrPt₃, FePt, FePt₃ and Fe₃Pt) lay about as far below.", "r²SCAN can give a metal moments that are too large, or that the real one lacks, and can choose the wrong order."], "values": {"formation_energy_eV_per_atom": -0.503, "energy_above_hull_meV_per_atom": 22, "cohesive_energy_eV_per_atom": 5.6, "band_gap_eV": 0.0, "states_at_fermi_level_per_eV_per_atom": 0.33, "unenhanced_sommerfeld_coefficient_mJ_per_K2_per_mol_of_atoms": 0.77, "density_g_per_cm3": 7.6, "volume_Å3_per_atom": 11.49, "magnetic_order": "ferromagnetic", "kind_of_order_is_decided_in_this_method": true, "net_moment_μB_per_formula_unit": 1.62, "dimensions_of_bonding": 3, "is_polar": false, "nearest_neighbours_Å": {"Co–B": 2.09, "Zr–B": 2.53, "Co–Al": 2.54}, "neighbours": {"Zr": "3 B (1 at 2.53 and 2 at 2.64 Å), 10 Co (2 at 2.66, 4 at 2.72 and 4 at 2.76 Å), 2 Zr at 3.00 Å and 2 Al at 3.22 Å", "Co1": "4 B at 2.09 Å, 4 Co at 2.49 Å and 4 Zr at 2.66 Å", "Co2": "2 B at 2.09 Å (92° apart), 2 Co at 2.49 and 2.57 Å, 2 Al at 2.54 Å and 4 Zr (2 at 2.72 and 2 at 2.76 Å)", "Al": "8 Co at 2.54 Å, 2 Al at 3.00 Å and 4 Zr at 3.22 Å", "B": "6 Co at 2.09 Å and 3 Zr (1 at 2.53 and 2 at 2.64 Å) [BCo₆Zr₃ tricapped trigonal prism]"}, "lowest_mixture_of_other_formulas": [{"formula": "Co2ZrAl", "space_group": "Fm-3m", "share_of_atoms": 0.4, "formation_energy_eV_per_atom": -0.513, "structure_is_from": "the Materials Project"}, {"formula": "ZrB2", "space_group": "P6/mmm", "share_of_atoms": 0.3, "formation_energy_eV_per_atom": -1.063, "structure_is_from": "the Materials Project"}, {"formula": "Co", "share_of_atoms": 0.3}], "energy_above_that_mixture_meV_per_atom": 22}, "structure": {"cell": {"a": 8.752, "c": 3}, "sites": [["Zr", "4g", 0.1773, 0.6773, 0], ["Co", "2c", 0, 0.5, 0.5], ["Co", "8j", 0.068, 0.2241, 0.5], ["Al", "2a", 0, 0, 0], ["B", "4g", 0.3819, 0.8819, 0]], "relaxed_in": "r²SCAN", "before_relaxation": {"source": "a calculated one from the Alexandria database", "space_group": "P4/mbm", "cell": {"a": 8.704, "c": 3.087}, "sites": [["Zr", "4g", 0.1774, 0.6774, 0], ["Co", "2c", 0, 0.5, 0.5], ["Co", "8j", 0.0684, 0.2245, 0.5], ["Al", "2a", 0, 0, 0], ["B", "4g", 0.3809, 0.8809, 0]]}}, "notes_on_the_results": {"notes": ["The formation energy is relative to ω-Zr (lower in r²SCAN than its usual form), ferromagnetic fcc Co (lower in r²SCAN than its usual form), fcc Al and α-rhombohedral B.", "The relaxed crystal is itself among the listed phases, one from Alexandria."]}, "run_times": {"relaxation_and_ground_state": ["The learned potential PET-OMat, first guess at the structure, which DFT may not use (20 atoms): 10 s on 4 vCPUs (AMD EPYC).", "r²SCAN single point, 5 runs (20 atoms): from 14 s (144 k-points, light settings) to 27 s (162 k-points, spin-polarised, light settings) on 4 vCPUs (AMD EPYC), summing to 1.8 min.", "r²SCAN single point, 16 runs: from 10 s (20 atoms, 144 k-points, spin-polarised, light settings) to 72 s (40 atoms, 192 k-points, spin-polarised) on 16 vCPUs (AMD EPYC), summing to 8.0 min.", "r²SCAN relaxation, 7 runs: from 15 s (20 atoms, 162 k-points, 6 steps) to 2.5 min (40 atoms, 192 k-points, spin-polarised, 6 steps) on 16 vCPUs (AMD EPYC), summing to 8.8 min.", "r²SCAN single point, 2 runs (40 atoms, spin-polarised, light settings): 2.7 min (72 k-points) and 3.0 min (81 k-points) on 16 vCPUs (AMD EPYC).", "r²SCAN relaxation (40 atoms, 81 k-points, spin-polarised, 6 steps): 11 min on 16 vCPUs (AMD EPYC).", "r²SCAN single point with band energies (20 atoms, 384 k-points, bands at 125 k-points, spin-polarised): 41 s on 16 vCPUs (AMD EPYC).", "Together these used 9.4 vCPU-hours."]}}